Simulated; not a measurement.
{"formula": "K3ScIn2O6", "space_group": "C2/m", "property": "relaxed structure and formation energy", "method": {"name": "r²SCAN", "program": "dft", "known_error": "On oxides and halides in our tests, it missed measured formation enthalpies by 0.07 eV per atom and volumes by 1% on average. Its competing phases and elements may have used any of our builds. Put on one zero, their energies agreed within 0.13 meV per atom in nine of ten, but about one magnetic run in fifty ended in another state."}, "notes": ["A learned potential took the relaxation's first steps, and DFT finished it. No distortion of lower symmetry was looked for, except any that an order of spins or orbitals brings, so the crystal may be unstable against one.", "The hull is built from a list of measured and predicted phases of these elements, in the same method. Most of those were relaxed by a learned potential and then loosely by DFT, which in a few left the potential's cell as it was.", "In our tests the cohesive energies of 22 transition metals missed by 0.4 eV per atom on average, and a compound carries its elements' errors in proportion.", "A label such as K1 counts that element's sites, in the structure's order.", "The formation energy is relative to bcc K, hcp Sc (ferromagnetic in r²SCAN, unlike the real metal; the moments lower that metal by about 40 meV per Sc atom), tetragonal In and O₂ molecules.", "Our list of phases has no other structure of this formula, so none was compared.", "The gap in r²SCAN is typically 20 to 30% too narrow, by our tests."], "values": {"formation_energy_eV_per_atom": -2.197, "energy_above_hull_meV_per_atom": 21, "cohesive_energy_eV_per_atom": 4.57, "band_gap_eV": 3.34, "gap_is_direct": false, "least_direct_gap_eV": 3.55, "density_g_per_cm3": 4.74, "volume_Å3_per_atom": 14.23, "magnetic_order": "none", "dimensions_of_bonding": 3, "is_polar": false, "nearest_neighbours_Å": {"Sc–O": 2.16, "In–O": 2.22, "K–O": 2.69}, "neighbours": {"K1": "6 O (4 at 2.69 and 2 at 2.74 Å)", "K2": "6 O (2 at 2.69, 2 at 2.70 and 2 at 2.73 Å)", "Sc": "6 O at 2.16 Å [ScO₆ octahedron, angles 85 to 95°]", "In": "6 O at 2.22 Å [InO₆ octahedron, angles 82 to 97°]", "O1": "1 Sc at 2.16 Å, 2 In at 2.22 Å and 3 K (2 at 2.70 and 1 at 2.74 Å)", "O2": "1 Sc at 2.16 Å, 2 In at 2.22 Å and 3 K (2 at 2.69 and 1 at 2.73 Å)"}, "shortest_distances_of_other_pairs_Å": {"K–K": 3.26, "In–In": 3.28, "Sc–In": 3.28, "K–In": 3.59, "K–Sc": 3.6}, "lowest_mixture_of_other_formulas": [{"formula": "KInO2", "space_group": "R-3m", "share_of_atoms": 0.667, "formation_energy_eV_per_atom": -1.816, "structure_is_from": "the Materials Project"}, {"formula": "KScO2", "space_group": "R-3m", "share_of_atoms": 0.333, "formation_energy_eV_per_atom": -3.025, "structure_is_from": "the Materials Project"}], "energy_above_that_mixture_meV_per_atom": 21}, "structure": {"cell": {"a": 5.676, "b": 9.831, "c": 6.405, "beta": 107.18}, "sites": [["K", "2a", 0, 0, 0], ["K", "4g", 0, 0.3321, 0], ["Sc", "2d", 0, 0.5, 0.5], ["In", "4h", 0, 0.1666, 0.5], ["O", "4i", 0.2359, 0, 0.6842], ["O", "8j", 0.2241, 0.3372, 0.6839]], "relaxed_in": "r²SCAN", "before_relaxation": {"source": "a calculated one from the Alexandria database", "space_group": "C2/m", "cell": {"a": 5.754, "b": 9.967, "c": 6.477, "beta": 107.23}, "sites": [["K", "2a", 0, 0, 0], ["K", "4g", 0, 0.3321, 0], ["Sc", "2d", 0, 0.5, 0.5], ["In", "4h", 0, 0.1666, 0.5], ["O", "4i", 0.2373, 0, 0.6846], ["O", "8j", 0.2236, 0.3378, 0.6843]]}}, "notes_on_the_results": {"notes": ["Through its 6 O, Sc shares edges with 6 In. Through its 6 O, In shares edges with 3 Sc and 3 In. That count leaves out K.", "No moments survive from a start with parallel spins.", "The band gap is indirect, from a point near k = (0.63, 0, −0.01) to Γ. The least direct gap lies at Γ. Here k is in the reciprocal axes of the conventional cell."]}, "run_times": {"relaxation_and_ground_state": ["The learned potential PET-MAD, first guess at the structure, which DFT may not use (12 atoms): 11 s on 4 vCPUs (Intel Xeon).", "r²SCAN single point, 2 runs (12 atoms): 16 s (240 k-points) and 18 s (63 k-points, spin-polarised) on 4 vCPUs (Intel Xeon).", "r²SCAN relaxation (12 atoms, 63 k-points, 5 steps): 20 s on 4 vCPUs (Intel Xeon).", "r²SCAN single point with band energies (12 atoms, 4×4×4 k-mesh, bands at 126 k-points): 10 s on 16 vCPUs (Intel Xeon).", "r²SCAN single point with band energies (12 atoms, 4×4×4 k-mesh, bands at 25 k-points): 13 s on 4 vCPUs (Intel Xeon).", "Together these used 7.9 vCPU-minutes."]}}